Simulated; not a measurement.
{"formula": "C28H26N4O8", "space_group": "P-1", "property": "effective masses", "method": {"name": "r²SCAN+rVV10 without spin–orbit coupling or phonons, as the bare bands' conductivity masses, averaged over each edge's carriers at 300 K", "program": "The DFT code and BoltzTraP2 26.3.1"}, "notes": ["A carrier's mass is the harmonic mean over directions.", "The distance to the next band is the least at one k-point, among the states within 0.1 eV of the edge.", "A density-of-states mass gives the effective density of states at 300 K, and can lie under the conductivity mass where a band isn't parabolic.", "Values are capped at 50 mₑ. A heavier mass is only rough, and the interpolation's noise can make it far too light.", "Coordinates of k are in the reciprocal axes of the conventional cell.", "The remaining notes are on the crystal's structure and ground state.", "In a crystal of molecules, the gap in r²SCAN+rVV10 was typically 35 to 45% narrower than by G₀W₀ in our tests."], "caution": "The crystal's structure or ground state is in some doubt; see the notes after the results.", "values": {"electron_mass_mₑ": 14, "electron_masses_by_direction_mₑ": {"at 8° from [110]": 8.2, "at 19° from [1−10]": 13, "at 4° from the normal to the ab plane": "over 50"}, "electron_density_of_states_mass_mₑ": 11, "effective_density_of_conduction_states_at_300_K_per_cm3": 9.4e+20, "conduction_bottom_at": "near k = (−0.3, 0.54, 0.22)", "distance_to_the_next_conduction_band_eV": 0.01, "hole_mass_mₑ": 21, "hole_masses_by_direction_mₑ": {"at 21° from [110]": 11, "at 24° from [1−10]": 28, "at 10° from [101]": 48}, "hole_density_of_states_mass_mₑ": 9.0, "effective_density_of_valence_states_at_300_K_per_cm3": 6.8e+20, "valence_top_at": "zone-boundary point k = (0, 0, 0.5)", "distance_to_the_next_valence_band_eV": 0.15}, "structure": {"cell": {"a": 6.977, "b": 8.477, "c": 11.281, "alpha": 99.88, "beta": 104.9, "gamma": 109.41}, "sites": [["C", "2i", -0.0022, 0.2806, 0.1344], ["C", "2i", 0.0147, 0.7539, 0.9937], ["C", "2i", 0.0232, 0.2143, 0.4481], ["C", "2i", 0.0808, 0.9582, 0.5252], ["C", "2i", 0.1345, 0.3714, 0.5638], ["C", "2i", 0.1412, 0.367, 0.9735], ["C", "2i", 0.1583, 0.4314, 0.2224], ["C", "2i", 0.1863, 0.9121, 0.0902], ["C", "2i", 0.2281, 0.9302, 0.2208], ["C", "2i", 0.2607, 0.0871, 0.6455], ["C", "2i", 0.2963, 0.514, 0.068], ["C", "2i", 0.3135, 0.0495, 0.0545], ["C", "2i", 0.3899, 0.081, 0.3081], ["C", "2i", 0.4714, 0.1955, 0.1487], ["H", "2i", 0.1025, 0.7598, 0.6163], ["H", "2i", 0.1148, 0.8085, 0.833], ["H", "2i", 0.1367, 0.2094, 0.3982], ["H", "2i", 0.1533, 0.9363, 0.4522], ["H", "2i", 0.1448, 0.3475, 0.8768], ["H", "2i", 0.1374, 0.8285, 0.2553], ["H", "2i", 0.1724, 0.4636, 0.3223], ["H", "2i", 0.2888, 0.0473, 0.9553], ["H", "2i", 0.3398, 0.6138, 0.6186], ["H", "2i", 0.421, 0.6116, 0.048], ["H", "2i", 0.4271, 0.1004, 0.4104], ["H", "2i", 0.428, 0.6942, 0.8744], ["H", "2i", 0.5263, 0.2988, 0.7035], ["O", "2i", 0.1084, 0.3748, 0.6671], ["O", "2i", 0.2583, 0.5072, 0.5382], ["O", "2i", 0.2619, 0.0841, 0.7536], ["O", "2i", 0.4133, 0.2006, 0.6191], ["N", "2i", 0.3047, 0.5464, 0.1897], ["N", "2i", 0.4907, 0.788, 0.7268]], "relaxed_in": "r²SCAN+rVV10", "starting_structure": "a measured one from the Crystallography Open Database"}, "ground_state": {"method": "r²SCAN+rVV10", "program": "dft", "energy_above_hull_meV_per_atom": 187, "magnetic_order": "none"}, "notes_on_the_results": {"notes": ["Electrons, whose edge lies at a point near k = (−0.3, 0.54, 0.22): 8.16 mₑ at 8° from [110], 13.2 at 19° from [1−10] and 80 at 4° from the normal to the ab plane, with a harmonic mean of 14.2. Their density-of-states mass, with all bands and valleys, is 11.2 mₑ. At the edge's own wavevector, the next band lies 0.16 eV higher. Among the states within 0.1 eV of the edge, that vertical distance falls to about 0.01 eV.", "The remaining notes are on the crystal's structure and ground state.", "Its volume ends 8% smaller and its cell's a ends 6% shorter than in the measured structure from which it began. The calculation leaves out thermal and zero-point expansion."], "on_the_method": {"known_error": "We have no test on crystals of molecules or on bands as narrow as its electrons' and holes', whose masses depend strongly on the functional, and whose real carriers often hop as small polarons."}}, "run_times": {"this_property": ["r²SCAN+rVV10 single point with band energies, 5 runs (66 atoms, 18 k-points): from 8 s (bands at 1 k-point) to 63 s (bands at 320 k-points) on 16 vCPUs, summing to 3.1 min.", "BoltzTraP2, band interpolation and Boltzmann transport (66 atoms, 7 bands, 295 irreducible k-points): 3 s on 4 vCPUs (Intel Xeon).", "Together these used 49 vCPU-minutes."]}}